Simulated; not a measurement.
{"material": "amorphous SiO₂/largely crystalline HfO₂ with an oxide layer of 50% Al and 50% Ga", "family": "dipole layers between amorphous silica and largely crystalline hafnia", "design": {"dopant": "Ga", "codopant": "Al", "share": 50}, "added_cations_1e14_per_cm2": {"Al": 3.63, "Ga": 3.63}, "method": "Learned potentials made this structure. NEP89 quenched the two films, and PET-MAD relaxed them, and then, with every mass set to 25 u, melted the middle of the stack at 5000 K, held it at 3200 K for 4.5 ps, cooled it to 1400 K in 9 ps and then to 100 K, and relaxed it. r²SCAN at 500 eV (PAW, Γ point, dipole correction) then relaxed it for up to 12 steps, towards 0.12 eV/Å. Atoms tagged 0 stayed where the potentials put them, and those tagged 2 moved as one body. The undoped stacks' and crystalline oxides' values were calculated beforehand in the DFT code, with the same PAW files. A threshold shift is the vacuum step of a blank, which is the same stack with a layer of HfO₂, less this stack's.", "check_against_measurements": "This method missed its check: for six elements, differences between mean shifts were 0.32 V off, where 0.25 was allowed and predicting no change gives 0.44. That supports a large change's direction, and not its size. The other quantities are unchecked. Measured with Al alone, in other stacks: +40 mV for each 10¹⁴/cm² (Suarez-Segovia et al., IEEE Electron Device Letters), and +0.12 V for 0.56 nm of its oxide (Zheng et al., IEEE Transactions on Electron Devices, 2022). No measured shift was compared for Ga.", "limits": "There is no silicon channel, gate metal or fixed charge, and the layer was put at the interface by hand. The potentials have no explicit long-range electrostatics. PET-MAD's energies favour large dipoles more than r²SCAN's do, so it probably exaggerates differences between layers. The slab's free faces can set its gap. The melt's height is fixed by an assumed volume for each oxide, which the added thickness mostly repeats.", "note": "This is one small glass. Its step scatters from glass to glass by 0.6 to 1.2 V, depending on the layer, so only the mean of many is a prediction. A state's shares are as the DFT code divides it among the atoms, and another division would give other shares.", "zero_of_the_shifts": "The blank only adds HfO₂ to HfO₂, which should shift nothing, yet its vacuum step lies 0.26 ± 0.05 V from that of the stack with no layer, for an unknown cause. So the zero of these shifts is unsure by about that much, and those from the blank were mostly more negative than the measured ones.", "threshold_shift_of_all_cells_V": {"mean": 0.173, "standard_error": 0.076, "cells": 128, "mean_from_the_stack_with_no_layer": 0.437}, "r2SCAN": {"vacuum_step_hafnia_less_silica_eV": -1.735, "slab_gap_eV": 4.308, "highest_filled_state_shares": {"Si": 0.03, "O": 0.95, "Hf": 0.01, "Al": 0.01, "Ga": 0.01}, "lowest_empty_state_shares": {"Si": 0.0, "O": 0.42, "Hf": 0.57, "Al": 0.0, "Ga": 0.01}, "threshold_shift_V": 0.331, "largest_force_left_eV_per_angstrom": 0.118, "dopants": {"Al": {"effective_coordination_number": 3.92, "oxygen_bond_angstrom": 1.765, "share_of_its_oxygens_on_Si": 0.38, "share_of_its_oxygens_on_Hf": 0.62}, "Ga": {"effective_coordination_number": 3.85, "oxygen_bond_angstrom": 1.854, "share_of_its_oxygens_on_Si": 0.23, "share_of_its_oxygens_on_Hf": 0.62}}, "Si_O_Si_bridges": 44, "oxygens_on_one_Si": 8, "O_O_bonds": 0}, "structure_from_the_learned_potentials": {"cell_angstrom": [10.5, 10.5, 28.0], "elements": "Si O Si O O Si Si O Si O O O O Si O Si O O O O Si O Si O O Si Si Si O O O O Si O O Si O O O Si O O O Si O Si O O O O O O O Si Si O O O O O O O Si Si Si O Si O O Si O O O Hf O O O Hf Hf O Hf O O O O O O O O O O Hf O O O Hf O O O Hf O O O O O Hf O O O Hf O Hf O Hf Hf O Hf O O O O O Hf Hf O Hf Hf O O O Hf O Hf Hf O O Hf O O O Hf O Hf Hf O Al Ga O Ga Al O O O Al Al O Ga O O O O O O Ga", "tags": "00001100011011111111101000011110101011010100110101001100111000000000110012211121221212212221111111212211222122122122121112221111221221122122211111111111111111111111", "positions_angstrom": [[4.75, 7.036, 8.439], [2.42, 5.132, 5.693], [0.911, 1.338, 5.958], [9.968, 1.146, 5.189], [8.259, 0.65, 11.882], [7.272, 5.617, 9.103], [4.015, 5.354, 6.071], [6.361, 6.863, 8.649], [9.177, 10.267, 5.622], [10.004, 7.901, 9.227], [5.707, 0.888, 12.111], [8.077, 5.046, 7.792], [2.452, 3.483, 12.878], [4.461, 0.635, 11.06], [6.382, 4.611, 10.013], [1.762, 7.221, 13.318], [2.799, 4.041, 10.197], [8.207, 8.99, 10.59], [4.693, 0.927, 9.454], [1.951, 8.804, 9.474], [1.674, 4.736, 9.262], [4.184, 5.686, 7.68], [3.061, 8.385, 10.6], [8.884, 2.545, 7.904], [4.571, 6.675, 5.283], [6.017, 2.934, 6.046], [1.333, 4.062, 6.287], [7.108, 0.809, 13.014], [2.266, 7.71, 11.849], [5.003, 6.086, 11.911], [3.959, 9.594, 11.178], [9.097, 10.41, 7.262], [10.403, 5.433, 11.805], [2.568, 8.235, 5.302], [3.18, 1.569, 11.367], [8.727, 3.839, 6.93], [0.715, 8.066, 14.13], [7.164, 0.847, 9.441], [7.56, 3.459, 5.841], [9.067, 7.62, 10.476], [10.188, 4.301, 6.293], [6.913, 4.584, 12.719], [1.618, 2.688, 5.452], [0.97, 7.788, 8.655], [1.646, 6.298, 8.77], [8.287, 0.126, 10.368], [4.386, 8.223, 7.379], [1.086, 5.663, 13.062], [6.209, 0.022, 7.298], [9.682, 0.631, 9.673], [0.701, 8.116, 7.12], [10.209, 9.089, 5.102], [0.429, 4.818, 10.378], [3.24, 3.182, 11.529], [6.171, 10.5, 5.668], [0.667, 1.459, 7.558], [8.251, 6.276, 10.181], [4.815, 3.474, 11.702], [4.046, 7.351, 9.836], [5.818, 1.536, 5.206], [7.659, 10.104, 5.092], [1.819, 3.884, 7.808], [4.148, 8.184, 5.756], [5.887, 1.155, 8.407], [1.2, 8.951, 5.816], [4.926, 4.071, 5.653], [9.696, 1.158, 8.148], [5.078, 9.391, 5.166], [9.962, 7.025, 11.714], [5.826, 4.723, 11.566], [1.77, 10.483, 5.828], [5.759, 2.565, 7.616], [4.164, 7.903, 19.011], [4.319, 2.549, 22.484], [0.318, 9.553, 20.896], [6.686, 4.234, 19.176], [0.626, 1.663, 16.863], [5.268, 9.554, 18.546], [6.984, 7.799, 21.381], [3.654, 1.571, 15.582], [4.321, 6.048, 22.483], [3.175, 0.8, 22.906], [5.527, 3.283, 16.978], [5.618, 7.798, 22.853], [8.224, 2.098, 16.977], [0.32, 6.051, 20.895], [5.569, 9.552, 20.897], [3.604, 9.483, 17.093], [0.366, 4.299, 22.85], [8.094, 2.549, 21.092], [8.097, 6.05, 21.09], [2.601, 4.677, 17.548], [6.7, 7.79, 19.213], [9.507, 3.869, 18.551], [4.982, 4.783, 14.67], [5.251, 6.173, 18.769], [6.904, 10.117, 14.072], [9.57, 0.996, 19.205], [8.425, 4.299, 22.903], [10.368, 5.868, 18.81], [5.566, 2.55, 20.897], [3.177, 7.8, 22.905], [7.808, 2.091, 13.875], [1.518, 7.974, 19.27], [0.315, 2.548, 20.893], [9.57, 2.548, 22.48], [3.174, 4.3, 22.908], [0.896, 9.118, 16.938], [5.616, 4.298, 22.853], [9.573, 9.548, 22.484], [6.693, 0.741, 19.132], [9.57, 6.048, 22.48], [0.368, 0.8, 22.852], [7.789, 4.16, 17.448], [1.734, 4.3, 21.38], [2.847, 9.55, 21.093], [2.685, 0.824, 17.106], [5.569, 6.049, 20.896], [6.518, 6.034, 17.139], [8.886, 5.926, 17.453], [1.202, 6.154, 17.342], [8.427, 0.801, 22.908], [4.321, 9.55, 22.482], [6.984, 0.799, 21.382], [2.496, 4.139, 15.592], [0.018, 9.577, 18.821], [8.01, 7.782, 17.627], [6.079, 7.261, 14.514], [2.844, 2.55, 21.095], [2.848, 6.048, 21.093], [4.93, 2.722, 18.822], [5.617, 0.801, 22.855], [1.733, 0.799, 21.378], [2.561, 7.852, 17.594], [3.809, 6.242, 17.216], [8.095, 9.55, 21.099], [1.735, 7.799, 21.379], [4.26, 0.82, 18.561], [8.426, 7.797, 22.907], [0.368, 7.801, 22.851], [6.983, 4.299, 21.379], [1.356, 4.354, 19.233], [9.6, 1.789, 15.439], [0.479, 2.41, 18.784], [2.82, 2.682, 17.99], [8.207, 3.842, 13.562], [10.233, 8.917, 15.356], [1.557, 0.602, 19.152], [4.615, 6.384, 13.623], [8.155, 0.813, 18.203], [4.068, 4.543, 19.097], [10.456, 3.316, 14.609], [9.509, 7.755, 19.032], [1.449, 4.085, 14.121], [6.873, 8.773, 15.127], [8.512, 8.134, 15.598], [6.493, 5.633, 15.299], [6.335, 9.007, 16.863], [9.454, 4.383, 12.478], [7.894, 4.451, 15.291], [9.979, 0.083, 14.749], [8.766, 9.744, 17.688], [3.059, 6.989, 14.248], [4.277, 3.268, 15.469]]}, "structure_after_r2SCAN": {"cell_angstrom": [10.5, 10.5, 28.0], "elements": "Si O Si O O Si Si O Si O O O O Si O Si O O O O Si O Si O O Si Si Si O O O O Si O O Si O O O Si O O O Si O Si O O O O O O O Si Si O O O O O O O Si Si Si O Si O O Si O O O Hf O O O Hf Hf O Hf O O O O O O O O O O Hf O O O Hf O O O Hf O O O O O Hf O O O Hf O Hf O Hf Hf O Hf O O O O O Hf Hf O Hf Hf O O O Hf O Hf Hf O O Hf O O O Hf O Hf Hf O Al Ga O Ga Al O O O Al Al O Ga O O O O O O Ga", "tags": "00001100011011111111101000011110101011010100110101001100111000000000110012211121221212212221111111212211222122122122121112221111221221122122211111111111111111111111", "positions_angstrom": [[4.75, 7.036, 8.439], [2.42, 5.132, 5.693], [0.911, 1.338, 5.958], [9.968, 1.146, 5.189], [8.199, 0.622, 11.84], [7.244, 5.596, 9.088], [4.015, 5.354, 6.071], [6.361, 6.863, 8.649], [9.177, 10.267, 5.622], [9.977, 7.846, 9.166], [5.625, 0.94, 11.965], [8.077, 5.046, 7.792], [2.359, 3.495, 12.746], [4.365, 0.644, 10.967], [6.326, 4.618, 10.006], [1.579, 7.232, 13.19], [2.858, 4.137, 10.15], [8.158, 8.993, 10.495], [4.646, 0.858, 9.372], [1.902, 8.851, 9.454], [1.711, 4.774, 9.209], [4.184, 5.686, 7.68], [3.014, 8.408, 10.561], [8.884, 2.545, 7.904], [4.571, 6.675, 5.283], [6.017, 2.934, 6.046], [1.333, 4.062, 6.287], [6.992, 0.877, 12.881], [2.205, 7.66, 11.753], [4.782, 6.078, 11.808], [3.851, 9.626, 11.196], [9.097, 10.41, 7.262], [10.318, 5.443, 11.633], [2.568, 8.235, 5.302], [3.115, 1.622, 11.222], [8.727, 3.839, 6.93], [0.499, 8.117, 13.895], [7.152, 0.896, 9.433], [7.56, 3.459, 5.841], [9.014, 7.628, 10.4], [10.188, 4.301, 6.293], [6.841, 4.825, 12.698], [1.618, 2.688, 5.452], [0.97, 7.788, 8.655], [1.71, 6.338, 8.747], [8.266, 0.129, 10.324], [4.386, 8.223, 7.379], [0.945, 5.656, 12.94], [6.209, 0.022, 7.298], [9.677, 0.629, 9.672], [0.701, 8.116, 7.12], [10.209, 9.089, 5.102], [0.424, 4.835, 10.248], [3.228, 3.218, 11.448], [6.171, 10.5, 5.668], [0.667, 1.459, 7.558], [8.218, 6.262, 10.165], [4.8, 3.475, 11.731], [4.043, 7.423, 9.809], [5.818, 1.536, 5.206], [7.659, 10.104, 5.092], [1.819, 3.884, 7.808], [4.148, 8.184, 5.756], [5.887, 1.155, 8.407], [1.2, 8.951, 5.816], [4.926, 4.071, 5.653], [9.696, 1.158, 8.148], [5.078, 9.391, 5.166], [9.93, 7.047, 11.623], [5.727, 4.789, 11.541], [1.77, 10.483, 5.828], [5.759, 2.565, 7.616], [3.974, 7.949, 18.696], [4.136, 2.604, 22.16], [0.136, 9.608, 20.572], [6.515, 4.3, 18.874], [0.464, 1.704, 16.552], [5.07, 9.604, 18.254], [6.802, 7.854, 21.057], [3.486, 1.619, 15.281], [4.139, 6.103, 22.159], [2.993, 0.855, 22.582], [5.357, 3.294, 16.69], [5.435, 7.853, 22.529], [8.049, 2.156, 16.692], [0.138, 6.106, 20.571], [5.387, 9.607, 20.573], [3.422, 9.538, 16.776], [0.183, 4.354, 22.526], [7.912, 2.604, 20.768], [7.915, 6.104, 20.766], [2.445, 4.736, 17.276], [6.514, 7.832, 18.911], [9.373, 3.936, 18.224], [4.812, 4.846, 14.472], [5.091, 6.222, 18.435], [6.729, 10.242, 13.973], [9.402, 1.057, 18.879], [8.243, 4.354, 22.579], [10.232, 5.973, 18.49], [5.384, 2.605, 20.573], [2.994, 7.855, 22.581], [7.644, 2.198, 13.674], [1.327, 7.986, 18.937], [0.133, 2.603, 20.569], [9.388, 2.603, 22.156], [2.992, 4.355, 22.584], [0.708, 9.165, 16.634], [5.434, 4.353, 22.529], [9.391, 9.603, 22.16], [6.519, 0.79, 18.828], [9.387, 6.103, 22.156], [0.186, 0.855, 22.528], [7.643, 4.225, 17.168], [1.551, 4.354, 21.056], [2.664, 9.605, 20.769], [2.516, 0.876, 16.795], [5.387, 6.104, 20.572], [6.361, 6.069, 16.808], [8.727, 6.001, 17.187], [1.044, 6.203, 17.004], [8.245, 0.856, 22.584], [4.138, 9.605, 22.158], [6.801, 0.854, 21.058], [2.328, 4.152, 15.357], [-0.16, 9.641, 18.5], [7.831, 7.832, 17.342], [5.88, 7.329, 14.256], [2.662, 2.605, 20.771], [2.665, 6.103, 20.769], [4.746, 2.764, 18.522], [5.434, 0.856, 22.531], [1.551, 0.854, 21.054], [2.402, 7.895, 17.259], [3.654, 6.292, 16.913], [7.913, 9.605, 20.775], [1.553, 7.854, 21.055], [4.073, 0.87, 18.25], [8.244, 7.852, 22.583], [0.185, 7.856, 22.527], [6.8, 4.354, 21.055], [1.191, 4.43, 18.93], [9.426, 1.819, 15.185], [0.318, 2.475, 18.471], [2.627, 2.729, 17.717], [8.169, 3.911, 13.38], [10.005, 8.973, 15.101], [1.384, 0.65, 18.841], [4.365, 6.445, 13.503], [7.977, 0.866, 17.897], [3.904, 4.595, 18.795], [10.23, 3.368, 14.317], [9.322, 7.839, 18.739], [1.281, 4.08, 13.922], [6.661, 8.812, 14.886], [8.303, 8.155, 15.306], [6.413, 5.672, 14.925], [6.14, 9.039, 16.604], [9.316, 4.369, 12.168], [7.827, 4.522, 15.075], [9.767, 0.125, 14.462], [8.591, 9.811, 17.352], [2.829, 7.044, 14.199], [4.128, 3.303, 15.192]]}, "run_times": ["melt and quench of 2 cells with the learned potential PET-MAD, 64 runs (164 atoms): 2,013 to 5,082 s each on 4 vCPUs (AMD EPYC, Intel Xeon).", "r²SCAN relaxation, 128 runs (164 atoms): 107 to 628 s each on 16 vCPUs (AMD EPYC, Intel Xeon).", "HSE06 single point, 4 runs (164 atoms): 346 to 918 s each on 16 vCPUs (AMD EPYC, Intel Xeon)."]}